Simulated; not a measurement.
{"formula": "La2Pd4ZnSi3", "space_group": "P-4m2", "property": "orbital make-up of the electronic states", "method": {"name": "r²SCAN, with Löwdin's projections of the states", "program": "our DFT code", "known_error": "In our tests on 61 crystals, our DFT code and VASP agreed within 0.05 eV on a centre and 1 point on a share nine times in ten, but another choice of orbitals often changes a share by 10 to 60% of itself, and typically moves a centre by 0.1 eV, or by 0.3 for an early metal's d and 0.7 for a metal's p."}, "notes": ["Our DFT code projects the states on free atoms' orbitals, made orthogonal by Löwdin's method, and our own script averages over energy, so counts and shares are approximate.", "A shell's centre is the mean energy of the middle 80% of its filled states, over all its element's atoms, and its marks are the means around their 10% and 90% points. Its count includes its share of the bonds, so a formally empty shell has one too.", "In our tests against measurement (in arXiv:1505.05245 and arXiv:2007.11150), r²SCAN put the d states of Zn and Cd 1.6 to 3.2 eV too high.", "Energies are from the Fermi level, and states are counted down to −12 eV, or −17 for La 5d, Zn 3d and Si 3p. A shell may have gaps between its marks, so its centre is a mean and needn't be a level. Weight in a distant band can pull a mark far out, and the centre too.", "Densities of states are of both spins, and are converged to about 5%, except beside narrow peaks and in dips. Those at the Fermi level are averaged over about 0.1 eV, so beside a steep edge they take in its tail.", "The rest of the states lies in shells that aren't named, such as most elements' outer s, or in no orbital, as between the atoms. Most metals' empty p shells aren't projected on, so their neighbours' counts and shares take in part of that weight.", "The d shell of La is wide enough to take in part of the neighbours' states, so its weight in the filled states and at the Fermi level can be too high.", "The f shell of La is empty in the free atom, so its count is mixed in from other states, and its weight in the filled states and at the Fermi level depends much on the projection."], "values": {"filled_shells": {"La 5d": {"electrons_per_atom": 2.2, "centre_eV": -2.57, "lower_mark_eV": -7.2, "upper_mark_eV": -0.3}, "La 4f": {"electrons_per_atom": 0.2, "centre_eV": -2.07, "lower_mark_eV": -5.4, "upper_mark_eV": -0.2}, "Pd 4d": {"electrons_per_atom": 9.2, "centre_eV": -3.77, "lower_mark_eV": -5.3, "upper_mark_eV": -2.2}, "Zn 3d": {"electrons_per_atom": 10.0, "centre_eV": -7.59, "lower_mark_eV": -7.7, "upper_mark_eV": -7.1}, "Si 3p": {"electrons_per_atom": 2.9, "centre_eV": -3.06, "lower_mark_eV": -5.5, "upper_mark_eV": -0.5}}, "states_at_the_fermi_level_per_eV_per_atom": 0.49, "mean_states_per_eV_per_atom_in_ranges_from_the_fermi_level": {"−1.5 to 0 eV": 0.53, "−0.3 to 0 eV": 0.51, "0 to 0.3 eV": 0.62, "0 to 1.5 eV": 0.43}, "shares_at_the_fermi_level_percent": {"Si 3p": 31, "La 5d": 30, "Pd 4d": 20, "La 4f": 3, "the rest": 16}, "states_at_the_fermi_level_per_eV_per_atom_of_its_element": {"La 5d": 0.74, "La 4f": 0.079, "Pd 4d": 0.24, "Zn 3d": 0.01, "Si 3p": 0.5}}, "structure": {"cell": {"a": 4.311, "c": 9.982}, "sites": [["La", "2g", 0, 0.5, 0.2523], ["Pd", "1a", 0, 0, 0], ["Pd", "1b", 0.5, 0.5, 0], ["Pd", "2g", 0, 0.5, 0.6286], ["Zn", "1c", 0.5, 0.5, 0.5], ["Si", "1d", 0, 0, 0.5], ["Si", "2g", 0, 0.5, 0.8738]], "relaxed_in": "r²SCAN", "starting_structure": "a calculated one from the Alexandria database"}, "ground_state": {"method": "r²SCAN", "program": "our DFT code", "energy_above_hull_meV_per_atom": 7, "magnetic_order": "none"}, "notes_on_the_results": {"notes": ["Within 1.5 eV of the Fermi level the density of states, per eV and atom and averaged over about 0.1 eV, is highest (0.78) at −0.70 eV. It stays above half of that from −1.48 to +0.58 eV. Within 1.5 eV of the Fermi level it is lowest (0.31) at the upper end of that range."]}, "run_times": {"this_property": ["Our DFT code, r²SCAN single point with density of states (10 atoms, 256 k-points, 1,575-point k-mesh for the density of states): 25 s on 16 vCPUs (AMD EPYC)."]}}